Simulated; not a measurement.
{"formula": "NiPdV2O8", "space_group": "P-3m1", "property": "orbital make-up of the electronic states", "method": {"name": "r²SCAN+U (U = 2.4 eV on Ni and 1 eV on V), with Löwdin's projections of the states", "program": "our DFT code", "known_error": "In our tests on eleven compounds of Cr to Ni, VASP's U, which acts on other orbitals than our DFT code's, gave the d states 1 to 9 points more of the valence edge, in one made the lowest empty state another band's, and moved the d states' centre up by up to 0.4 eV and the anion's p down by up to 0.6 in the five where those were compared, while another choice of orbitals often changes a share by 10 to 60% of itself."}, "notes": ["Our DFT code projects the states on free atoms' orbitals, made orthogonal by Löwdin's method, and our own script averages over energy, so counts and shares are approximate.", "A shell's centre is the mean energy of the middle 80% of its filled states, over all its element's atoms, and its marks are the means around their 10% and 90% points. Its count includes its share of the bonds, so a formally empty shell has one too.", "What a shell has below the lowest energy that is counted, as in the 2s bands of N, O and F, is left out, so its count can be short.", "Energies are from the valence-band top, and states are counted down to −12 eV. A shell may have gaps between its marks, so its centre is a mean and needn't be a level. Weight in a distant band can pull a mark far out, and the centre too.", "The U lowers the filled states of the shell that it acts on and raises the empty ones, so these figures depend on its size.", "The shares of the highest filled and the lowest empty state are means over any states that are degenerate with them. Those within 0.3 eV can differ, since a flatter band nearby can outweigh that state.", "The rest of the states lies in shells that aren't named, such as most elements' outer s, or in no orbital, as between the atoms. Most metals' empty p shells aren't projected on, so their neighbours' counts and shares take in part of that weight.", "The remaining notes are on the crystal's structure and ground state.", "In our tests on oxides of divalent Mn or Ni, the gap in r²SCAN with a U was mostly too narrow, by up to 1.8 eV.", "r²SCAN+U can choose the wrong magnetic order, or give one to a crystal that really has none."], "caution": "The crystal's structure or ground state is in some doubt; see the notes after the results.", "values": {"filled_shells": {"Ni 3d": {"electrons_per_atom": 8.2, "centre_eV": -2.49, "lower_mark_eV": -5.2, "upper_mark_eV": -0.8}, "Pd 4d": {"electrons_per_atom": 7.7, "centre_eV": -4.03, "lower_mark_eV": -6.3, "upper_mark_eV": -0.8}, "V 3d": {"electrons_per_atom": 2.9, "centre_eV": -3.29, "lower_mark_eV": -5.5, "upper_mark_eV": -1.4}, "O 2p": {"electrons_per_atom": 4.8, "centre_eV": -2.73, "lower_mark_eV": -5.5, "upper_mark_eV": -0.7}}, "shares_within_0.3_eV_of_the_valence_band_top_percent": {"O 2p": 68, "Ni 3d": 14, "Pd 4d": 13, "V 3d": 2, "the rest": 2}, "shares_within_0.3_eV_of_the_conduction_band_bottom_percent": {"O 2p": 37, "Pd 4d": 36, "V 3d": 18, "the rest": 9}, "shares_of_the_highest_filled_state_percent": {"O 2p": 65, "Pd 4d": 16, "Ni 3d": 16, "V 3d": 1, "the rest": 1}, "shares_of_the_lowest_empty_state_percent": {"Pd 4d": 39, "O 2p": 34, "V 3d": 16, "the rest": 11}, "other_spins_edge_below_the_valence_band_top_eV": 0.16, "other_spins_edge_above_the_conduction_band_bottom_eV": 0.02, "top_and_bottom_have_opposite_spins": true}, "structure": {"cell": {"a": 5.577, "c": 5.512}, "sites": [["Ni", "1a", 0, 0, 0], ["Pd", "1b", 0, 0, 0.5], ["V", "2d", "1/3", "2/3", 0.1947], ["O", "2d", "1/3", "2/3", 0.9075], ["O", "6i", 0.154, 0.846, 0.2631]], "relaxed_in": "r²SCAN+U (U = 2.4 eV on Ni and 1 eV on V)", "starting_structure": "a calculated one from the Alexandria database"}, "ground_state": {"method": "r²SCAN+U", "program": "our DFT code", "energy_above_hull_meV_per_atom": 133, "magnetic_order": "ferromagnetic", "kind_of_order_is_decided_in_this_method": false}, "notes_on_the_results": {"notes": ["The remaining notes are on the crystal's structure and ground state.", "The magnetic order is undecided, since the lowest states are too close to rank with confidence.", "The gap depends on the order: in r²SCAN+U and on the same k-points, another state, with opposed spins and no net moment, has a gap that is 0.08 eV wider."]}, "run_times": {"this_property": ["Our DFT code, r²SCAN+U single point with density of states (12 atoms, 5×5×5 k-mesh, 1,440-point k-mesh for the density of states, spin-polarised): 28 s on 16 vCPUs (AMD EPYC)."]}}